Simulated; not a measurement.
{"step": "C2H6* → C2H5* + H*", "face": "HfN(100)", "about": "Part of a network of reactions for the thermal atomic layer deposition of HfN on itself. The slab was cut from the crystal at rev-vdW-DF2's lattice (a = 4.529 Å), and is 6.9 Å thick, with its lowest 50% of atoms held and Hf and N outermost. In rev-vdW-DF2 it had the lowest surface energy of 6 endings with the film's own formula, of 6 low-index faces that aren't polar, each in its smallest cell. In rev-vdW-DF2's tests of this slab with Cl, CO and an adatom, a finer k-mesh than the energies' moved an energy of adsorption by up to 0.02 eV (1.1%), a wider cell (where the site was the same) by 0.01 eV (0.6%), and more held layers by 0.07 eV (3.0%), where the percentages are of those energies' mean size. Its low work function can bring the program's warning of density in the vacuum, but 7.5 Å more vacuum moved the energies of NH₃, NH₂ and Br by at most 0.001 eV (0.1% of their binding). Vibrations are taken on a rigid slab, so by the reduced mass the stretch of a bond to one of its N, other than H's, can be a quarter or more too low.", "method": "Plane-wave PAW DFT in our DFT code. rev-vdW-DF2 made the structures and vibrations, from starts that learned potentials proposed, and r²SCAN+rVV10, optB88-vdW and RPBE are single points on those structures. optB88-vdW is close kin to rev-vdW-DF2, so their agreement shows little, and RPBE has no dispersion, so it binds large fragments too weakly. A star marks what is adsorbed. Each fragment is alone in its cell on a clean face, where a film that grows is crowded and rough. Energies are electronic, with no zero-point energy unless they say so. The slab is Hf40N40, with its lowest 40 atoms held, in a cell of 1.03 nm² by 25 Å, with a dipole correction. Its k-mesh is 2×2 shifted for structures and 3×3 for energies, which are extrapolated from a Gaussian smearing of 0.2 eV. Each energy had a search for lower electronic states. rev-vdW-DF2's also tested for a magnet, and the other methods have spin only where it found one. Wavenumbers are with the slab held still, so by the reduced mass the stretch of a bond to one of its atoms is too low, by up to about half where that atom is much the lighter. Reactants and products are each at their lowest found, and apart, from runs that aren't among those timed here. Free molecules and solids were relaxed in rev-vdW-DF2 too, in cells and meshes of their own, and each method has one cutoff for them and the slab. Atoms count as bonded within 1.22 times the sum of their covalent radii plus 0.1 Å, and hollows of different stacking aren't told apart.", "search": "The learned potential PET-MAD began 18 scans and 40 guesses with the bonds half made, and refined the lowest, which it also tried at 24 other places. Another learned potential climbed from 32 copies of the lowest tops. DFT tried 3 of the lowest paths, and a lower one may exist. Moves between sites and conformers are taken to be faster than the step. One calculator jumped between all these structures, which is the likely cause of any warning on its trajectory's energy.", "known_errors": ["Against 15 barriers of small molecules on Ru, Rh, Ir and NiAl, derived from measurements (three are those of functionals that match molecular beams, one of them RPBE), the mean absolute error was 0.41 eV (46% of the mean size) in rev-vdW-DF2, 0.50 (55%) in r²SCAN+rVV10, 0.35 (39%) in optB88-vdW and 0.16 (18%) in RPBE. On average rev-vdW-DF2 put the 7 from the gas 0.56 eV (77%) too low, the 5 splittings on the surface 0.29 eV (31%) too low and the 3 recombinations 0.28 eV (22%) too high. In rev-vdW-DF2, 29 differences between them of over 0.2 eV (0.87 on average) were 58% off, and 86% had the right sign. So rev-vdW-DF2 missed our pass mark (0.2 eV and 25%, with differences under 50% off and 85% right in sign). RPBE met it. Trends between faces are barely tested. No measured case had a halogen, a precursor or a large ligand, or was on Mo or a silicide.", "A random 162 steps were searched again on PET-MAD alone, about three times as hard and from another seed. In rev-vdW-DF2 its top was over 0.1 eV lower (about 14% of a typical barrier) in 24, and that much higher in 11. Only 10 of the lower ones were converged saddles that lead to the products, and those were at most 0.5 eV lower.", "As a test of the program alone, VASP made r²SCAN+rVV10 single points on the same structures for 1099 steps of smaller fragments without spin. Its barriers differed from our DFT code's by a mean 0.004 eV (0.6% of their mean size), and by at most 0.03."], "outcome": "The top is a saddle that was converged on DFT's forces, with a negative curvature along its mode. DFT relaxations from its two sides gave the structures before and after it. Those could stop at 0.05 eV/Å, so either may be a shelf and no true minimum.", "top_above_the_reactants_eV": {"rev-vdW-DF2": 1.29, "r²SCAN+rVV10": 1.24, "optB88-vdW": 1.28, "RPBE": 1.52, "range": "0.28 eV, 21% of their mean size (0.05 eV without RPBE)"}, "top_above_the_free_molecule_eV": {"rev-vdW-DF2": 0.99, "r²SCAN+rVV10": 0.85, "optB88-vdW": 0.92, "RPBE": 1.69, "range": "0.84 eV, 76% of their mean size (0.14 eV without RPBE)", "signs": "agree"}, "reaction_energy_eV": {"rev-vdW-DF2": -0.14, "r²SCAN+rVV10": -0.48, "optB88-vdW": -0.3, "RPBE": -0.12, "range": "0.36 eV, 138% of their mean size (0.34 eV without RPBE)", "signs": "agree"}, "rates": {"about": "By transition-state theory, at kT/h over the highest in free energy of the top and the two sides, with no tunnelling, diffusion or count of equivalent paths. Where two fragments meet, a constant is per site, and is to be multiplied by both coverages. The adsorbate's atoms vibrate harmonically on a rigid slab, with imaginary modes and those under 50 cm⁻¹ raised to that, which understates the entropy of what is loosely bound.", "°C": [200, 300, 400], "forward": {"rev-vdW-DF2_zero_point_change_to_the_top_eV": -0.19, "rev-vdW-DF2_prefactor_over_the_top_at_300_°C_per_s": "4.0e+11", "log10_rate_constant_per_s": {"rev-vdW-DF2": [-0.2, 1.9, 3.3], "r²SCAN+rVV10": [0.3, 2.3, 3.7], "optB88-vdW": [0.0, 2.0, 3.5], "RPBE": [-2.6, -0.1, 1.6], "range": [2.9, 2.4, 2.1], "range_without_RPBE": [0.5, 0.4, 0.4]}}, "backward": {"rev-vdW-DF2_zero_point_change_to_the_top_eV": 0.01, "rev-vdW-DF2_prefactor_over_the_top_at_300_°C_per_s": "6.0e+12", "log10_rate_constant_per_s": {"rev-vdW-DF2": [-2.5, 0.1, 2.0], "r²SCAN+rVV10": [-5.6, -2.4, -0.2], "optB88-vdW": [-4.1, -1.2, 0.9], "RPBE": [-4.8, -1.7, 0.4], "range": [3.1, 2.5, 2.2], "range_without_RPBE": [3.1, 2.5, 2.2]}}, "from_the_gas": {"about": "Of an ideal gas that is trapped at every collision, and then either leaves or takes this step, on 15 sites a nm².", "collisions_per_site_and_s_at_10_Pa": [15000.0, 13000.0, 12000.0], "log10_chance_per_collision": {"rev-vdW-DF2": [-12.0, -10.3, -9.1], "r²SCAN+rVV10": [-10.5, -9.0, -8.0], "optB88-vdW": [-11.2, -9.7, -8.5], "RPBE": [-19.4, -16.4, -14.3], "range": [8.9, 7.4, 6.3], "range_without_RPBE": [1.5, 1.3, 1.1]}}}, "in_rev-vdW-DF2": {"apart": {"C2H6*": "no bond to the slab", "C2H5*": "C to 1 Hf", "H*": "H to 1 Hf"}, "along_the_path": {"before": {"eV_against_the_top_on_the_structures_mesh": -1.22, "parting_C1–H3_Å": 1.11, "bonded": "no bond to the slab"}, "top": {"eV_against_the_top_on_the_structures_mesh": 0.0, "parting_C1–H3_Å": 1.6, "bonded": "C to 1 Hf; H to 1 Hf"}, "after": {"eV_against_the_top_on_the_structures_mesh": -1.43, "parting_C1–H3_Å": 3.49, "bonded": "C to 1 Hf; H to 1 Hf"}}, "at_the_top": {"bonds_to_the_slab_Å": {"C1–Hf(s)": [2.45], "H3–Hf(s)": [1.98]}, "own_bonds_Å": {"C1–H2": 1.12, "C1–H4": 1.1, "C1–C5": 1.52, "C5–H6": 1.11, "C5–H7": 1.1, "C5–H8": 1.1}, "bader_charge_e": -0.6, "bader_charges_e": {"C1": -0.27, "H2": -0.03, "H3": -0.23, "H4": -0.01, "C5": 0.03, "H6": -0.08, "H7": -0.02, "H8": -0.0}, "work_function_eV": {"clean": 2.87, "with_it": 2.97}, "d_band_centre_of_the_bonded_atoms_when_clean_eV": 1.44, "largest_move_of_a_slab_atom_Å": 0.22, "wavenumbers_cm-1": "1106i 59 84 148 222 271 323 639 831 860 978 1006 1098 1177 1331 1336 1407 1415 1444 2781 2818 2913 2950 2980", "structure_Å": "C1 0.00 0.00 2.47; H2 0.19 -1.09 2.36; H3 -0.68 1.14 1.59; H4 -0.82 0.09 3.19; C5 1.25 0.71 2.96; H6 2.15 0.37 2.40; H7 1.17 1.81 2.83; H8 1.48 0.52 4.02; Hf(s) -0.36 -0.06 0.05"}}, "notes": ["In RPBE the reactant lies above the free molecule at this structure, so that method's rates here mean little.", "No barrier was sought between the gas and its adsorbed state."], "run_times": ["a search for a fragment's poses with the learned potential PET-MAD (88 atoms): 190 s on 16 vCPUs (Intel Xeon).", "a search for a step's saddles with the learned potential PET-MAD (88 atoms): 1,216 s on 16 vCPUs (AMD EPYC).", "rev-vdW-DF2 search for a saddle and its ends in our DFT code, with the learned potential PET-MAD choosing the steps, 2 runs (88 atoms): 505 to 2,242 s each on 16 vCPUs (AMD EPYC, Intel Xeon).", "rev-vdW-DF2 relaxation of a slab in our DFT code (80 atoms): 41 s on 16 vCPUs (AMD EPYC).", "rev-vdW-DF2 single point on a slab in our DFT code, with a search for lower electronic states, 3 runs (80 to 88 atoms): 50 to 757 s each on 16 vCPUs (AMD EPYC, Intel Xeon).", "r²SCAN+rVV10 single point on a slab in our DFT code, with a search for lower electronic states, 2 runs (80 to 88 atoms): 185 to 395 s each on 16 vCPUs (AMD EPYC).", "optB88-vdW single point on a slab in our DFT code, with a search for lower electronic states, 2 runs (80 to 88 atoms): 68 to 93 s each on 16 vCPUs (AMD EPYC, Intel Xeon).", "RPBE single point on a slab in our DFT code, with a search for lower electronic states, 2 runs (80 to 88 atoms): 60 to 83 s each on 16 vCPUs (AMD EPYC, Intel Xeon).", "searches for saddles and their ends with a learned potential, and not DFT (88 atoms): 27 s on one shared H100.", "rev-vdW-DF2 force constants of an adsorbate by finite differences in our DFT code, 2 runs (88 atoms): 800 to 888 s each on 16 vCPUs (AMD EPYC, Intel Xeon)."]}